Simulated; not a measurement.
{"formula": "Hf3NbO", "space_group": "Pm-3m", "property": "shifts of the vibrations at Γ with pressure", "method": {"name": "harmonic modes at Γ, from force constants by perturbation theory in r²SCAN, in cells with 2% less and more volume, with the shape and atoms relaxed", "program": "The DFT code, with our own scripts for the modes and their slopes", "known_error": "In our only test on a metal, Sb, the slope was nearly twice the measured one, while in 14 insulators without moments, half of 62 measured slopes, all under 10 cm⁻¹ per GPa, were met within 0.4."}, "notes": ["A Grüneisen parameter is −d ln ν/d ln V, and a slope is that times the frequency over the bulk modulus, both at zero pressure and 0 K.", "In our tests, two codes' Grüneisen parameters differed by up to 0.15 for lines above 170 cm⁻¹, and mostly by up to 0.4 for those from 90 to 150, and none under 90 was compared. For a line near 90 cm⁻¹ that pressure softens fast, they were −5.9 and −4.4.", "In our tests on 20 non-magnetic metals in r²SCAN, 1.5 times the k-points along each axis changed the highest line's Grüneisen parameter by 3% or less in 18, and by 10 and 14% in the other two.", "The k-points can move a metal's low modes far: in our tests a denser mesh raised one by half in one metal, and made a large imaginary one real in another.", "The values leave out spin–orbit coupling."], "caution": "Some of these results are doubtful; see the notes after them.", "values": {"highest_mode_slope_cm-1_per_GPa": 6.2, "highest_mode_gruneisen_parameter": 2.1, "least_gruneisen_parameter_of_modes_from_50_cm-1": 1.27, "modes": [{"frequency_cm-1": 115, "symmetry": "T2u", "allowed_in": "neither Raman nor infrared", "gruneisen_parameter": 1.3, "slope_cm-1_per_GPa": 0.9, "kinetic_energy_and_motion": "Hf 100%"}, {"frequency_cm-1": 147, "symmetry": "T1u", "allowed_in": "infrared", "gruneisen_parameter": 2.2, "slope_cm-1_per_GPa": 2.0, "kinetic_energy_and_motion": "Hf 68%, Nb 27%"}, {"frequency_cm-1": 172, "symmetry": "T1u", "allowed_in": "infrared", "gruneisen_parameter": 1.27, "slope_cm-1_per_GPa": 1.4, "kinetic_energy_and_motion": "Nb 56%, Hf 44%"}, {"frequency_cm-1": 477, "symmetry": "T1u", "allowed_in": "infrared", "gruneisen_parameter": 2.1, "slope_cm-1_per_GPa": 6.2, "kinetic_energy_and_motion": "O 93%; stretches Hf–O"}], "bulk_modulus_GPa": 163}, "structure": {"cell": {"a": 4.442}, "sites": [["Hf", "3c", 0, 0.5, 0.5], ["Nb", "1a", 0, 0, 0], ["O", "1b", 0.5, 0.5, 0.5]], "relaxed_in": "r²SCAN", "starting_structure": "a calculated one from the Alexandria database"}, "ground_state": {"method": "r²SCAN", "program": "dft", "energy_above_hull_meV_per_atom": 87, "magnetic_order": "none"}, "notes_on_the_results": {"notes": ["If it's really a metal, free electrons largely hide the infrared lines.", "Its harmonic spectrum, by frozen waves, has a mode of 33i cm⁻¹ at M, so the crystal may distort at 0 K, and all of this is for the undistorted structure."]}, "run_times": {"this_property": ["r²SCAN relaxation in a fixed cell, 3 runs (5 atoms, 11×11×11 k-mesh, 1 step): 18 s each on 4 vCPUs (Intel Xeon), summing to 54 s.", "r²SCAN DFPT Γ-point phonons with their ground state, 3 runs (5 atoms, 11×11×11 k-mesh): 4.7 to 13 min each on 16 vCPUs (Intel Xeon), summing to 22 min.", "Together these used 6.0 vCPU-hours."]}}